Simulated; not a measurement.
{"formula": "MgAu5In2", "space_group": "I4/mmm", "property": "Bader charges", "method": {"name": "r²SCAN, with Bader's analysis of the density", "program": "our DFT code", "known_error": "In our tests on over 100 crystals, our DFT code's and VASP's mean charges of an element differed by 0.01 e in the median, and by about 0.3 e at most, in perchlorates, where our DFT code's match a calculation with all the electrons."}, "notes": ["Sites are numbered by element in the order of the structure's list, and are given only where an element's atoms differ by 0.05 e or more.", "A Bader charge is not an oxidation state: in a salt it's usually smaller, and in an alloy it also counts how the atoms share the space.", "Our own script averages the atoms' charges, and gives any maximum of the density on a bond between two like atoms of a non-metal or metalloid to those atoms.", "Electrons between the atoms, as in an electride, count as an atom's unless the density has a maximum there.", "The values leave out spin–orbit coupling."], "caution": "The crystal's structure or ground state is in some doubt; see the notes after the results.", "values": {"mean_charges_e": {"Mg": 1.65, "Au": -0.61, "In": 0.7}, "charges_of_unlike_sites_e": {"Au1": -0.29, "Au2": -0.69}, "mean_basin_volumes_Å3": {"Mg": 5.8, "Au": 21.9, "In": 16.9}}, "structure": {"cell": {"a": 4.526, "c": 14.557}, "sites": [["Mg", "2a", 0, 0, 0], ["Au", "2b", 0, 0, 0.5], ["Au", "8g", 0, 0.5, 0.1204], ["In", "4e", 0, 0, 0.2531]], "relaxed_in": "r²SCAN", "starting_structure": "a calculated one from the Alexandria database"}, "ground_state": {"method": "r²SCAN", "program": "our DFT code", "energy_above_hull_meV_per_atom": 109, "magnetic_order": "none"}, "notes_on_the_results": {"notes": ["The remaining notes are on the crystal's structure and ground state.", "Started from a learned potential's guess instead, DFT relaxes the crystal into another form, with space group I4/mmm and 18.91 Å³ per atom, which is 10 meV per atom lower, and which the energy above the hull doesn't count."]}, "run_times": {"this_property": ["Our DFT code, r²SCAN single point with Bader charges (8 atoms, 576 k-points): 17 s on 4 vCPUs (AMD EPYC)."]}}